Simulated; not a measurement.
{"formula": "LaN", "space_group": "Fm-3m", "property": "a structure, formation energy and energy above competing phases from up to four learned potentials", "method": {"name": "a look by learned potentials, starting from the crystal as relaxed in r²SCAN", "program": "UPET 0.3.1; MACE 0.3.16; ASE 3.30", "run_in": "the learned potential PET-MAD", "as_run": ["Learned potentials relaxed the crystal again, with its symmetry kept, so the structure and all values here come from their relaxations and not from DFT's. They give no moments and no gap. This is PET-MAD's structure."], "in_general": "Up to four learned potentials, and not DFT, relax the crystal, its elements and its likeliest competing phases: PET-MAD 1.6 and PET-OMATPES, which learned r²SCAN, and PET-OMat and MACE-MPA-0, which learned PBE. The first that suits it gives the values. None has dispersion or tells magnetic orders apart. For nine in ten dense, nonmagnetic crystals, volume was within 1% of r²SCAN's, and energy above competing phases within 25 meV per atom. ASE relaxes each structure, and our own scripts compare their energies. A gas is taken as a solid, with a fixed correction to r²SCAN's gas in the potentials that learned that functional."}, "notes": ["potential | learned from | space group | volume (Å³ per atom) | formation energy (eV per atom) | height above the lowest mixture (meV per atom) | height above the formula's lowest other listed structure (meV per atom)", "Fixed settings of the potentials' relaxations of a crystal and its competing phases, unless a run says otherwise: BFGS moves the atoms and the cell together, in steps of up to 0.15 Å, until the forces are under 0.003 eV/Å or ten energies in a row lie within 0.04 meV per atom. It stops after 300 steps, or fewer in a cell of over 20 atoms, and has then settled only if its energy moved by under 2 meV per atom in the last fifth of those steps."], "caution": "Some of these results are doubtful; see the notes after them.", "structure": {"cell": {"a": 5.305}, "sites": [["La", "4a", 0, 0, 0], ["N", "4b", 0.5, 0.5, 0.5]], "relaxed_in": "r²SCAN", "starting_structure": "a measured one from the Crystallography Open Database"}, "values": {"volume_in_a_learned_potential_at_its_own_relaxed_structure_in_Å³_per_atom": 17.92, "formation_energy_in_a_learned_potential_at_its_own_relaxed_structures_in_eV_per_atom": -1.617, "energy_above_competing_phases_in_a_learned_potential_at_its_own_relaxed_structures_in_meV_per_atom": -261}, "notes_on_the_results": {"notes": ["Learned potentials relaxed the crystal again, with its symmetry kept, so the structure and all values here come from their relaxations and not from DFT's. They give no moments and no gap. This is PET-MAD's structure.", "Relaxed LaN: space group Fm-3m, 2 atoms in the primitive cell, 17.92 Å³ per atom, 7.08 g/cm³", "{\"group\": \"Fm-3m\", \"cell\": {\"a\": 5.234}, \"sites\": [[\"La\", \"4a\", 0, 0, 0], [\"N\", \"4b\", 0.5, 0.5, 0.5]]}", "Neighbours: La has 6 N at 2.62 Å and 12 La at 3.70 Å [LaN₆ octahedron]. N has 6 La at 2.62 Å.", "PET-MAD | r²SCAN | Fm-3m | 17.92 | −1.617 | −261 | −77", "PET-OMATPES | r²SCAN | Fm-3m | 18.63 | −1.543 | −210 | −11", "PET-OMat | PBE | Fm-3m | 18.69 | −1.314 | −161 | 0", "MACE-MPA-0 | PBE | Fm-3m | 18.62 | −1.326 | −169 | 23", "Each potential's energies are on its own scale. It relaxed the elements too, and the listed phases that were likeliest to compete: 2 compounds of other formulas and one other structure of this formula. In PET-MAD the energy above these competing phases is −261 meV per atom, which is the height above the mixture.", "In each potential, the lowest mixture is 79% La₆N₅ (from Alexandria, space group C2/m) and 21% LaN₂ (from OQMD, space group C2/c), by atoms. In PET-MAD, the formula's lowest other listed structure is LaN (from the Materials Project, space group P6_3/mmc, relaxed from P6_3mc). In PET-OMATPES, PET-OMat and MACE-MPA-0, it is LaN (from the Materials Project, space group P6_3mc).", "The two that learned r²SCAN differ by over 40 meV per atom in a height, although their atoms are arranged alike, so at least one of them is far off here. The two that learned r²SCAN differ by 4% in volume, so the structure above is doubtful, and the other's may be the nearer to r²SCAN's own.", "Relaxing the crystal took 3 steps in PET-MAD, 3 steps in PET-OMATPES (from PET-MAD's result), 2 steps in PET-OMat and 2 steps in MACE-MPA-0."], "on_the_method": {"caveats": ["The two that learned r²SCAN differ by 4% in volume, so the structure above is doubtful, and the other's may be the nearer to r²SCAN's own."]}}, "run_times": {"this_calculation": ["The learned potentials MACE-MPA-0, PET-MAD, PET-OMat and PET-OMATPES, relaxation in each, 9 runs: from 16 s (2 atoms) to 41 s (4 atoms) on 4 vCPUs, summing to 3.6 min."]}}